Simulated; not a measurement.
{"formula": "BaNiIO6", "space_group": "P312", "property": "orbital make-up of the electronic states", "method": {"name": "r²SCAN, with Löwdin's projections of the states", "program": "our DFT code", "known_error": "In our tests on 61 crystals, our DFT code and VASP agreed within 0.05 eV on a centre and 1 point on a share nine times in ten, but another choice of orbitals often changes a share by 10 to 60% of itself, and typically moves a centre by 0.1 eV, or by 0.3 for an early metal's d and 0.7 for a metal's p."}, "notes": ["Our DFT code projects the states on free atoms' orbitals, made orthogonal by Löwdin's method, and our own script averages over energy, so counts and shares are approximate.", "A shell's centre is the mean energy of the middle 80% of its filled states, over all its element's atoms, and its marks are the means around their 10% and 90% points. Its count includes its share of the bonds, so a formally empty shell has one too.", "What a shell has below the lowest energy that is counted, as in the 2s bands of N, O and F, is left out, so its count can be short.", "Energies are from the valence-band top, and states are counted down to −12 eV, or −17 for Ba 5p. A shell may have gaps between its marks, so its centre is a mean and needn't be a level. Weight in a distant band can pull a mark far out, and the centre too.", "The shares of the highest filled and the lowest empty state are means over any states that are degenerate with them. Those within 0.3 eV can differ, since a flatter band nearby can outweigh that state.", "The rest of the states lies in shells that aren't named, such as most elements' outer s, or in no orbital, as between the atoms. Most metals' empty p shells aren't projected on, so their neighbours' counts and shares take in part of that weight.", "The empty d shell of Ba is projected on for the shares, and not for the counts.", "The d shell of Ba is wide enough to take in part of the neighbours' states, so its weight in the filled states can be too high.", "These states are calculated without spin–orbit coupling, which would split Ba 5p and I 5p.", "The remaining notes are on the crystal's structure and ground state.", "r²SCAN can choose the wrong magnetic order, or give one to a crystal that really has none."], "caution": "The crystal's structure or ground state is in some doubt; see the notes after the results.", "values": {"filled_shells": {"Ba 5p": {"electrons_per_atom": 5.9, "centre_eV": -11.12, "lower_mark_eV": -11.6, "upper_mark_eV": -9.6}, "Ni 3d": {"electrons_per_atom": 8.1, "centre_eV": -2.58, "lower_mark_eV": -5.1, "upper_mark_eV": -0.9}, "I 5p": {"electrons_per_atom": 1.4, "centre_eV": -7.08, "lower_mark_eV": -7.4, "upper_mark_eV": -5.1}, "O 2p": {"electrons_per_atom": 4.9, "centre_eV": -3.48, "lower_mark_eV": -6.7, "upper_mark_eV": -1.5}}, "shares_within_0.3_eV_of_the_valence_band_top_percent": {"O 2p": 59, "Ni 3d": 36, "Ba 5d": 1, "the rest": 3}, "shares_within_0.3_eV_of_the_conduction_band_bottom_percent": {"O 2p": 50, "Ni 3d": 44, "Ba 5d": 1, "I 5p": 1, "the rest": 4}, "shares_of_the_highest_filled_state_percent": {"O 2p": 61, "Ni 3d": 35, "Ba 5d": 1, "the rest": 2}, "shares_of_the_lowest_empty_state_percent": {"O 2p": 47, "Ni 3d": 45, "Ba 5d": 2, "I 5p": 1, "the rest": 5}, "other_spins_edge_below_the_valence_band_top_eV": 0.68, "other_spins_edge_above_the_conduction_band_bottom_eV": 0.94, "top_and_bottom_have_opposite_spins": false}, "structure": {"cell": {"a": 5.107, "c": 5.823}, "sites": [["Ba", "1a", 0, 0, 0], ["Ni", "1d", "1/3", "2/3", 0.5], ["I", "1f", "2/3", "1/3", 0.5], ["O", "6l", 0.3866, 0.0098, 0.6849]], "relaxed_in": "r²SCAN", "starting_structure": "a calculated one from the Materials Project"}, "ground_state": {"method": "r²SCAN", "program": "our DFT code", "energy_above_hull_meV_per_atom": 0, "magnetic_order": "ferromagnetic", "kind_of_order_is_decided_in_this_method": false}, "notes_on_the_results": {"notes": ["The highest energy at which Ba 5p holds most of the states is −10.48 eV, and the next band begins 2.95 eV above that.", "The remaining notes are on the crystal's structure and ground state.", "The magnetic order is undecided, since the lowest states are too close to rank with confidence.", "A distortion to a lower symmetry strains the crystal by up to 1.7% and shifts atoms by up to 0.07 Å, which is averaged out in the structure that is given.", "Without a U, the gap in r²SCAN of a compound with moments on an open d shell can be several times too narrow."]}, "run_times": {"this_property": ["Our DFT code, r²SCAN single point with density of states, 2 runs (9 atoms, 245 k-points, 1,690-point k-mesh for the density of states, spin-polarised): 59 to 89 s each on 16 vCPUs.", "Of these, the runs added for the analysis of the shells (methods run: r²SCAN) used 16 vCPU-minutes.", "Of these, the runs added for the analysis of the band edges (methods run: r²SCAN) used 24 vCPU-minutes.", "A calculation may also rest on runs that weren't added for it."]}}